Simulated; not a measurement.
{"formula": "InSnS2Br", "space_group": "P2_1/m", "property": "orbital make-up of the electronic states", "method": {"name": "r²SCAN+rVV10, with Löwdin's projections of the states", "program": "our DFT code", "known_error": "In our tests on 61 crystals, our DFT code and VASP agreed within 0.05 eV on a centre and 1 point on a share nine times in ten, but another choice of orbitals often changes a share by 10 to 60% of itself, and typically moves a centre by 0.1 eV, or by 0.3 for an early metal's d and 0.7 for a metal's p."}, "notes": ["Our DFT code projects the states on free atoms' orbitals, made orthogonal by Löwdin's method, and our own script averages over energy, so counts and shares are approximate.", "A shell's centre is the mean energy of the middle 80% of its filled states, over all its element's atoms, and its marks are the means around their 10% and 90% points. Its count includes its share of the bonds, so a formally empty shell has one too.", "Energies are from the valence-band top, and states are counted down to −17 eV. A shell may have gaps between its marks, so its centre is a mean and needn't be a level. Weight in a distant band can pull a mark far out, and the centre too.", "The shares of the highest filled and the lowest empty state are means over any states that are degenerate with them. Those within 0.3 eV can differ, since a flatter band nearby can outweigh that state.", "The rest of the states lies in shells that aren't named, such as most elements' outer s, or in no orbital, as between the atoms.", "These states are calculated without spin–orbit coupling, which would split Br 4p, In 5p and Sn 5p.", "The remaining notes are on the crystal's structure and ground state.", "The gap in r²SCAN+rVV10 is typically 20 to 30% too narrow, by our tests."], "values": {"filled_shells": {"In 5s": {"electrons_per_atom": 0.9, "centre_eV": -6.3, "lower_mark_eV": -13.4, "upper_mark_eV": -3.7}, "In 5p": {"electrons_per_atom": 1.5, "centre_eV": null, "lower_mark_eV": null, "upper_mark_eV": -1.9}, "Sn 5s": {"electrons_per_atom": 1.8, "centre_eV": -4.72, "lower_mark_eV": -7.9, "upper_mark_eV": -0.3}, "Sn 5p": {"electrons_per_atom": 1.6, "centre_eV": null, "lower_mark_eV": null, "upper_mark_eV": -0.3}, "S 3p": {"electrons_per_atom": 4.6, "centre_eV": -2.44, "lower_mark_eV": -5.6, "upper_mark_eV": -0.6}, "Br 4p": {"electrons_per_atom": 5.4, "centre_eV": -2.22, "lower_mark_eV": -4.2, "upper_mark_eV": -1.1}}, "shares_within_0.3_eV_of_the_valence_band_top_percent": {"S 3p": 52, "Sn 5s": 20, "Sn 5p": 16, "Br 4p": 9, "In 5p": 1, "the rest": 2}, "shares_within_0.3_eV_of_the_conduction_band_bottom_percent": {"In 5s": 41, "S 3p": 24, "Sn 5p": 13, "In 5p": 7, "Br 4p": 4, "Sn 5s": 1, "the rest": 9}, "shares_of_the_highest_filled_state_percent": {"S 3p": 45, "Sn 5p": 24, "Sn 5s": 22, "Br 4p": 7, "the rest": 1}, "shares_of_the_lowest_empty_state_percent": {"In 5s": 41, "S 3p": 24, "Sn 5p": 14, "In 5p": 7, "Br 4p": 4, "Sn 5s": 1, "the rest": 9}}, "structure": {"cell": {"a": 6.381, "b": 5.474, "c": 7.972, "beta": 83.79}, "sites": [["In", "2e", 0.1035, 0.25, 0.1361], ["Sn", "2e", 0.2331, 0.25, 0.591], ["S", "2e", 0.9007, 0.25, 0.4189], ["S", "2e", 0.9511, 0.25, 0.8644], ["Br", "2e", 0.4913, 0.25, 0.1771]], "relaxed_in": "r²SCAN+rVV10", "starting_structure": "a calculated one from the Alexandria database"}, "ground_state": {"method": "r²SCAN+rVV10", "program": "our DFT code", "energy_above_hull_meV_per_atom": 48, "magnetic_order": "none"}, "notes_on_the_results": {"notes": ["Part of In 5p lies far down, among the s bands, which pull its lower mark down to −13.8 eV, and can pull its centre too, which comes out at −6.27 eV, so neither is given as a value.", "Part of Sn 5p lies far down, among the s bands, which pull its lower mark down to −11.5 eV, and can pull its centre too, which comes out at −3.12 eV, so neither is given as a value."]}, "run_times": {"this_property": ["Our DFT code, r²SCAN+rVV10 single point with density of states (10 atoms, 80 k-points, 630-point k-mesh for the density of states): 14 s on 16 vCPUs (AMD EPYC)."]}}